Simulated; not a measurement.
{"film": "amorphous In–Mg oxide (In:Mg = 5:1)", "defect": "one H in an oxygen vacancy", "series": "Single H atoms in oxygen vacancies in amorphous In–Mg oxide (In:Mg = 5:1), from site to site", "method": "Plane-wave PAW DFT in our DFT code, at the one k-point (¼, ¼, ¼) and at the film's own fixed lattice. r²SCAN found the structures, with the middle of a smooth cutoff at 330 eV in the searches and then at 540 eV. HSE06, DD-PBE0 and HISS are single points at those structures, at 510 eV. DD-PBE0 has 1/ε∞ = 0.254 of exact exchange, by the film's calculated ε∞, and HISS is a double range-separated hybrid. An even number of electrons was relaxed without spin, and then tested for a lower magnetic state in r²SCAN, but in the hybrids only at saddles with a narrow gap. \"HSE06, relaxed\" is no single point, but has each structure converged again in HSE06. At each charge DFT relaxed starting structures about the site, and for a full shell that stayed there a learned potential proposed more. The lowest form at the site was taken, which needn't be the lowest in the cell. Where hops were searched, it then settled, step by step, into any lower minimum that it reaches with its electrons kept, either over less than 0.2 eV or, if that minimum is no hop away, by a way no higher than its lowest hop. Values are for the settled form unless they say otherwise. Only forms with the H on metal were searched, and a hydroxyl beside trapped electrons may lie lower, as one did by 1.1 eV in r²SCAN in a cell of amorphous SnO₂. Further electrons count as the defect's if a metal within 4.2 Å of the H has a good share of them, so their trap may be a new bond beside it. Some starts at −1 moved metals, an O or the H by 1 to 3 Å to make room for one, and how fast such a form arises is unknown. The learned potential followed up only the first round of those starts, and only where that gave a new or lower form. A formation energy has the Fermi level at the conduction edge, counts O from ½O₂ and H from ½H₂ at rest, and has Kumagai and Oba's correction for a charge's images. A level (q/q′) is the Fermi level at which those charges tie. Levels are counted from the same method's conduction edge in the perfect cell, with its atoms at rest, so a negative one is in the gap and a positive one in the band. That edge is at Γ, from a 2×2×2 mesh. Electrons that spread over more than a quarter of the atoms are the band's, and give no value. Atoms' shares and charges, lengths and harmonic wavenumbers are r²SCAN's. A free energy adds the ideal gas and three modes for each atom that comes or goes, and no other change in the film's vibrations or edges. To see whether the glass itself had relaxed, each full shell's form was undone, with any missing O put back in the best of up to 25 holes. A form one hop away wasn't, and may include such a gain. It's the end of one of the lowest few hops, and others may end lower. A metal counts as bonded to O and to H within 2.65 and 2.45 Å for In and 2.65 and 2.45 Å for Mg. A bond to O is broken or made if it passes that by 0.15 Å on both sides. Coordinates are in Å from the O, the vacant site, the H or the middle of two H.", "film's_making": "The film is modelled by 6 cubic and periodic cells of 145 atoms, with no surface and no hydrogen of their own. They're fully oxidised (In at +3, Mg at +2), so no cation dopes them, and they have no carriers. A learned potential cooled each from a melt, at 30 K/ps from 1,900 to 700 K, at no pressure. Its cations began mixed at random, and cells so small can't show whether they would separate. 2 more of this film's cells were dropped for beginning to crystallise. r²SCAN relaxed the cells to zero pressure, though a cube keeps a shear stress, mostly of 1 to 2 GPa, and aged them: it put a vacancy (neutral, and +2) or a proton at each O, or a hydride beside each metal atom, relaxed, undid that and relaxed again, and kept forms that were over 0.04 eV lower with no O–O or metal–metal bond. A wider search can still find lower ones. A sputtered or ALD film isn't made so, and its structure may differ.", "known_errors": "A random sample of defects was repeated, across some tens of amorphous oxides of In or Sn with various other cations. At the same structures, 34 r²SCAN levels differed in VASP by 0.03 eV, and 70 formation energies by 0.05 (root mean squares; 2 and 4% of the gap). From each method's conduction edge, 136 levels lay on average 0.53 eV higher in r²SCAN than in the RPA with G₀W₀'s edge, and 0.38 higher in HSE06 (20 and 14% of G₀W₀'s gap). DD-PBE0's and HISS's differed from the RPA's by 2 and 4% of it (root mean squares), though their gaps are 19 and 23% wider. None of those was a one-electron level, or that of a hydroxyl's own search. The following tests are of the same methods in amorphous In–Ga–Zn oxides, and not in this film. At 34 sites r²SCAN's search was repeated with twice the effort and another seed. Of their 60 forms, 49 kept their energy within 0.05 eV. Seven came out lower, by up to 0.4 eV (about 30% of r²SCAN's gap), and four higher, by up to 0.75. Forms in five compositions were relaxed again in cells eight times as large, in r²SCAN at the lower cutoff and with no new search. Some bare vacancies then gave their electrons to the band, and fell by 0.4 to 1.5 eV (30% of r²SCAN's gap or more), so the small cell can hold forms that a film wouldn't. They were all three neutral ones whose filled level lay within 0.3 eV of the conduction edge, three of 13 from there to 0.7, and seven of nine at +1 within 0.6, but none of 13 deeper forms. With electrons kept at the defect, 39 levels moved by 0.05 eV (root mean square; 4% of that gap), and 81 formation energies by 0.06, but 20 others, in which more than five atoms move over 0.5 Å, by 0.18 (15%). Those tests were made before starts that rearrange the film were added at −1. With about twice the starts, that form's energy then stayed within 0.05 eV at 11 of 16 sites, fell at two, by up to 0.7 eV (about half of r²SCAN's gap), and rose at three, by up to 0.5. In cells eight times as large, 20 forms with two electrons trapped beside one H were relaxed again too. Five of the nine whose filled level lay over r²SCAN's conduction edge or within 0.3 eV of it gave them to the band, but none of 11 deeper ones. With their electrons kept, their levels moved by 0.05 eV (root mean square; 3% of r²SCAN's gap).", "lab_check": "Nothing that this method gives for defects in this film has been checked against measurements. Against six measured amorphous oxides with Sn or Mg, HSE06's gaps were on average 31% too narrow, and HISS's and DD-PBE0's 12 and 15% off (root mean squares). What follows is of the same method in oxides of In, Ga and Zn alone. We found no measured thermodynamic level or formation energy of this defect in an amorphous film, so those and their trends with composition are unchecked. In crystalline ZnO, r²SCAN makes H on an O site a shallow donor, as is observed. Five of hydrogen's harmonic wavenumbers in crystalline ZnO and In₂O₃ were 5.3% from measured ones in r²SCAN (root mean square, with the stretches' anharmonicity taken out), which just misses our bar of 5%. This defect's two were 8% low and 5% high. HSE06's gap of amorphous InGaZnO₄ is 21% under measured ones, and DD-PBE0's and HISS's are 8 to 9% over.", "cell": {"atoms": "In50 Mg10 O85", "side_Å": 12.35, "film's_density_g/cm³": 6.47}, "site": "cell 6, site 115 (In3Mg), an O that was chosen at random, apart from its cell's others", "that_O_in_the_perfect_film": {"its_metals_(and_how_many_O_each_has)": "Mg at 2.02 Å (5 O), In at 2.05 Å (5 O), In at 2.12 Å (5 O), In at 2.17 Å (6 O)", "Bader_charge_e": -1.37, "electron's_potential_energy_over_the_mean_at_O_eV": -0.15, "atoms_within_3.5_Å_xyz": "O 0.00 0.00 0.00; Mg -1.94 -0.56 -0.11; In 1.26 -1.14 1.15; In -0.26 2.10 0.08; In 0.78 -0.35 -2.00; O -1.56 -0.46 -2.08; O -2.26 0.70 1.40; O 2.31 -1.31 -0.75; O 0.95 1.84 -1.90; O -0.10 2.05 2.32; O 0.04 -1.20 2.99; O 2.30 0.24 2.31; O -1.96 2.43 -0.99; O -2.30 -2.02 1.18; O 0.10 -2.47 -2.29; O 0.61 -3.16 1.06"}, "cell's_gap_eV": {"r²SCAN": 1.17, "HSE06": 2.11, "DD-PBE0": 2.83, "HISS": 3.01, "HSE06, relaxed": 2.18}, "calculated_static_permittivity_in_the_correction": 14.6, "charges": [{"charge": "+1", "starting_structures": "28", "hydrogen_is": "H on metal", "hydrogen": [{"nearest_O_Å": 2.443, "its_metals": "In at 1.79 Å (4 O), In at 2.29 Å (5 O), In at 2.33 Å (5 O), Mg at 2.34 Å (4 O)", "Bader_charge_e": -0.5}], "from_the_chosen_site_Å": 0.18, "film's_change": {"furthest_move": "Mg by 0.96 Å", "move_over_0.5_Å": "2 Mg", "bonds_broken": "3 Mg–O", "bonds_made": "1 In–O and 2 Mg–O"}, "atoms_within_3.5_Å_xyz": "H 0.00 0.00 0.00; In 1.12 -0.98 1.00; In -0.43 2.24 0.05; In 0.81 -0.29 -2.16; Mg -2.26 -0.60 -0.12; O -2.00 0.94 1.03; O -1.55 -0.30 -1.97; O 0.75 1.76 -1.74; O 2.28 -1.18 -0.86; O -0.03 -1.10 2.84; O -0.07 2.14 2.23; O -2.01 -2.15 0.98; O 2.32 0.34 2.05; O 0.72 -3.06 0.92; O 0.06 -2.35 -2.41; In -1.63 0.34 3.00", "H's_wavenumbers_cm⁻¹": [1643, 831, 601], "formation_energy_eV": {"r²SCAN": 2.97, "HSE06": 2.97, "DD-PBE0": 3.3, "HISS": 3.7, "HSE06, relaxed": 3.01}, "of_which_the_images'_correction_in_r²SCAN_eV": 0.08, "a_lower_form_one_hop_away": {"hop": "from H on metal to a hydroxyl", "barrier_in_r²SCAN_eV": 1.08, "formation_energy_eV": {"r²SCAN": 2.69, "HSE06": 2.58, "DD-PBE0": 2.93, "HISS": 3.48, "HSE06, relaxed": 2.59}}, "to_add_for_a_free_energy_eV": {"for its H, against 0.05 bar of H₂": {"100 °C": 0.31}, "note": "Those two gases can't be in equilibrium together. In H₂, water sets a far lower potential for O, which wasn't calculated."}}, {"charge": "0", "starting_structures": "7, of which 7 gave electrons to the conduction band", "no_form": "r²SCAN found none here, and the hybrids weren't tried."}, {"charge": "−1", "starting_structures": "113, of which 82 gave electrons to the conduction band, 2 went to another place or bonding and 5 trapped their charge elsewhere in the film", "hydrogen_is": "H on metal", "hydrogen": [{"nearest_O_Å": 2.535, "its_metals": "In at 1.82 Å (4 O), Mg at 2.20 Å (4 O), In at 2.26 Å (5 O)", "Bader_charge_e": -0.52}], "trapped_electrons": {"of_the_highest_filled_level": "In with 3 O has 18% (and gains 0.62 e), In with 4 O has 15% (and gains 0.50 e)", "closest_of_those_metals": "In–In at 2.74 Å, against 3.24 in the perfect film"}, "from_the_chosen_site_Å": 0.11, "film's_change": {"furthest_move": "In by 1.49 Å", "move_over_0.5_Å": "2 In and 6 O", "bonds_broken": "6 In–O and 1 Mg–O", "bonds_made": "4 In–O and 1 Mg–O"}, "atoms_within_3.5_Å_xyz": "H 0.00 0.00 0.00; In 1.09 -1.05 1.02; Mg -2.10 -0.62 -0.16; In 0.79 -0.30 -2.09; O -1.50 -0.35 -2.01; O 2.24 -1.29 -0.84; O 0.91 1.87 -2.04; O -1.66 -2.28 0.80; O -2.65 0.67 1.18; O 2.24 0.30 2.10; O -0.34 1.97 2.37; O -0.03 -1.20 2.87; In 1.67 2.25 1.83; O 0.01 -2.45 -2.35; O 0.87 -3.15 0.99; In -1.58 0.32 3.03; In -0.39 3.27 -0.99", "H's_wavenumbers_cm⁻¹": [1522, 785, 678], "trapped_electrons'_Kohn–Sham_level_eV": {"r²SCAN": -0.41, "HSE06": -0.97, "DD-PBE0": -1.66, "HISS": -1.54, "HSE06, relaxed": -1.02}, "formation_energy_eV": {"r²SCAN": 4.92, "HSE06": 4.52, "DD-PBE0": 4.21, "HISS": 4.5, "HSE06, relaxed": 4.46}, "of_which_the_images'_correction_in_r²SCAN_eV": 0.04, "to_add_for_a_free_energy_eV": {"note": "Those two gases can't be in equilibrium together. In H₂, water sets a far lower potential for O, which wasn't calculated."}}], "level_(+1/−1)_from_the_conduction_edge_eV": {"r²SCAN": 0.98, "HSE06": 0.77, "DD-PBE0": 0.46, "HISS": 0.4, "HSE06, relaxed": 0.73}, "that_level_with_the_lower_forms_one_hop_away_eV": {"r²SCAN": 1.12, "HSE06": 0.97, "DD-PBE0": 0.64, "HISS": 0.51, "HSE06, relaxed": 0.94}, "stable_charge_at_the_conduction_edge,_before_any_hop": {"r²SCAN": "+1", "HSE06": "+1", "DD-PBE0": "+1", "HISS": "+1", "HSE06, relaxed": "+1"}, "those_methods_agree_on_it": true, "formation_energy_of_this_site's_vacancy_with_no_H,_before_any_settling_elsewhere,_by_charge_eV": {"+2": {"r²SCAN": 3.1, "HSE06": 3.24, "DD-PBE0": 3.89, "HISS": 4.44, "HSE06, relaxed": 3.29}, "0": {"r²SCAN": 3.5, "HSE06": 3.37, "DD-PBE0": 3.4, "HISS": 4.0, "HSE06, relaxed": 3.37}}, "energy_of_filling_it_from_H₂,_for_each_H,_with_electrons_at_the_conduction_edge_eV": {"from charge 0 to +1": {"r²SCAN": -0.53, "HSE06": -0.4, "DD-PBE0": -0.1, "HISS": -0.3, "HSE06, relaxed": -0.36}, "from charge +2 to +1": {"r²SCAN": -0.13, "HSE06": -0.27, "DD-PBE0": -0.6, "HISS": -0.74, "HSE06, relaxed": -0.28}}, "notes": ["At charge +1, the film doesn't go back once the defect is undone, but in r²SCAN stays 0.15 eV over where it began.", "At charge −1, the film doesn't go back once the defect is undone, but in r²SCAN stays 0.18 eV over where it began."], "note_on_the_runs": "A run of rough relaxations has up to four, with the time of all and the steps of the longest.", "run_times": ["rough r²SCAN relaxations of a search, in our DFT code, 74 runs (145 atoms): 62 to 1,697 s each on 4 vCPUs (AMD EPYC, AMD EPYC 9755, Intel Xeon).", "relaxations with a learned potential, and not DFT, 2 runs (145 atoms): 4 to 7 s each on one shared H100.", "r²SCAN relaxation and single point, in our DFT code, 6 runs (145 atoms): 125 to 436 s each on 8 vCPUs (AMD EPYC, AMD EPYC 9755, Intel Xeon).", "single points in HSE06, DD-PBE0, HISS, with the search for lower states, in our DFT code, 4 runs (145 atoms): 38 to 69 s each on one H100.", "HSE06 relaxation and single point, in our DFT code, 4 runs (145 atoms): 20 to 34 s each on one H100.", "r²SCAN force constants by finite differences, in our DFT code, 3 runs (145 atoms): 139 to 201 s each on 8 vCPUs (AMD EPYC, AMD EPYC 9755, Intel Xeon).", "the molecule O₂ in each method, in our DFT code (2 atoms): 59 s on one H200.", "the molecule H₂ in each method, in our DFT code (2 atoms): 42 s on one H200.", "single points in r²SCAN, HSE06, DD-PBE0, HISS, with the search for lower states, in our DFT code (145 atoms): 100 s on one H100.", "single points in HSE06, with the search for lower states, in our DFT code (145 atoms): 41 s on one H100."]}